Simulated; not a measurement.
{"formula": "Ta2Cr4C3As3", "space_group": "C2/c", "property": "orbital make-up of the electronic states", "method": {"name": "r²SCAN, with Löwdin's projections of the states", "program": "our DFT code", "known_error": "In our tests on 61 crystals, our DFT code and VASP agreed within 0.05 eV on a centre and 1 point on a share nine times in ten, but another choice of orbitals often changes a share by 10 to 60% of itself, and typically moves a centre by 0.1 eV, or by 0.3 for an early metal's d and 0.7 for a metal's p."}, "notes": ["Our DFT code projects the states on free atoms' orbitals, made orthogonal by Löwdin's method, and our own script averages over energy, so counts and shares are approximate.", "A shell's centre is the mean energy of the middle 80% of its filled states, over all its element's atoms, and its marks are the means around their 10% and 90% points. Its count includes its share of the bonds, so a formally empty shell has one too.", "Energies are from the Fermi level, and states are counted down to −17 eV. A shell may have gaps between its marks, so its centre is a mean and needn't be a level. Weight in a distant band can pull a mark far out, and the centre too.", "Densities of states are of both spins, and are converged to about 5%, except beside narrow peaks and in dips. Those at the Fermi level are averaged over about 0.1 eV, so beside a steep edge they take in its tail.", "The rest of the states lies in shells that aren't named, such as most elements' outer s, or in no orbital, as between the atoms. Most metals' empty p shells aren't projected on, so their neighbours' counts and shares take in part of that weight.", "These states are calculated without spin–orbit coupling, which would split Ta 5d.", "The remaining notes are on the crystal's structure and ground state.", "r²SCAN puts the magnetic metals Cr, Fe and Co too low in energy beside many of their compounds, so one that has been made can seem unstable, most of all where that element is among its competing phases.", "A non-collinear magnetic order, of which none was calculated, may be lower.", "r²SCAN can give a metal moments that are too large, or that the real one lacks, and can choose the wrong order."], "caution": "The crystal's structure or ground state is in some doubt; see the notes after the results.", "structure": {"cell": {"a": 9.727, "b": 5.586, "c": 11.826, "beta": 106.02}, "sites": [["Ta", "8f", 0.0534, 0.0862, 0.902], ["Cr", "8f", 0.1145, 0.4225, 0.0919], ["Cr", "8f", 0.2165, 0.4138, 0.4086], ["C", "4c", 0.25, 0.25, 0], ["C", "8f", 0.0821, 0.247, 0.5], ["As", "4e", 0, 0.5576, 0.25], ["As", "8f", 0.1785, 0.0956, 0.2495]], "relaxed_in": "r²SCAN", "starting_structure": "a calculated one from the Open Quantum Materials Database"}, "values": {"filled_shells": {"Ta 5d": {"electrons_per_atom": 3.9, "centre_eV": null, "lower_mark_eV": null, "upper_mark_eV": -1.0}, "Cr 3d": {"electrons_per_atom": 5.0, "centre_eV": -2.72, "lower_mark_eV": -6.3, "upper_mark_eV": -0.7}, "C 2p": {"electrons_per_atom": 3.4, "centre_eV": -4.44, "lower_mark_eV": -6.4, "upper_mark_eV": -2.1}, "As 4s": {"electrons_per_atom": 1.6, "centre_eV": -11.87, "lower_mark_eV": -13.6, "upper_mark_eV": -7.9}, "As 4p": {"electrons_per_atom": 3.7, "centre_eV": -4.03, "lower_mark_eV": -6.9, "upper_mark_eV": -1.2}}, "states_at_the_fermi_level_per_eV_per_atom": 0.49, "mean_states_per_eV_per_atom_in_ranges_from_the_fermi_level": {"−1.5 to 0 eV": 0.49, "−0.3 to 0 eV": 0.6, "0 to 0.3 eV": 0.29, "0 to 1.5 eV": 0.49}, "shares_at_the_fermi_level_percent": {"Cr 3d": 51, "Ta 5d": 26, "As 4p": 11, "C 2p": 7, "As 4s": 1, "the rest": 4}, "states_at_the_fermi_level_per_eV_per_atom_of_its_element": {"Ta 5d": 0.78, "Cr 3d": 0.75, "C 2p": 0.13, "As 4s": 0.015, "As 4p": 0.21}}, "ground_state": {"method": "r²SCAN", "program": "our DFT code", "energy_above_hull_meV_per_atom": 156, "magnetic_order": "antiferromagnetic"}, "notes_on_the_results": {"notes": ["Part of Ta 5d lies far down, among the s bands, which pull its lower mark down to −10.0 eV, and can pull its centre too, which comes out at −4.22 eV, so neither is given as a value.", "Within 1.5 eV of the Fermi level the density of states, per eV and atom and averaged over about 0.1 eV, is highest (0.83) at −1.20 eV. Within 1.5 eV of the Fermi level it is lowest (0.20) at +0.25 eV.", "The remaining notes are on the crystal's structure and ground state.", "Against the structure on which the magnetic orders were first compared, the lowest one's relaxation strains the crystal by up to 1.6% and shifts atoms by up to 0.06 Å."]}, "run_times": {"this_property": ["Our DFT code, r²SCAN single point with density of states (24 atoms, 8×8×8 k-mesh, 14×14×14 k-mesh for the density of states, spin-polarised): 34 min on 16 vCPUs (Intel Xeon)."]}}